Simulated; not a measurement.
{"formula": "BiMn2O5", "space_group": "Pbam", "property": "the elastic constants, and the bulk, shear and Young's moduli", "method": {"name": "small strains, starting from the crystal as relaxed in LDA", "program": "our DFT code", "run_in": "LDA", "as_run": ["Our DFT code strained the relaxed crystal, in LDA."], "by_quantity": ["bulk modulus: LDA, Hill's mean"], "in_general": "The cell is strained slightly along each independent direction, its atoms are relaxed, and the elastic constants are read from the stresses, in the ground state's own method and magnetic order. The moduli are Hill's means for a dense polycrystal at 0 K. They say how a perfect crystal gives at first, and nothing of when it yields or breaks. Our DFT code, VASP or ABINIT gives the forces and stresses, and our own scripts fit the constants to them. Outside our DFT code they also relax the atoms, and they correct VASP's stress for its cutoff."}, "notes": ["Our DFT code strained the relaxed crystal, in LDA."], "structure": {"cell": {"a": 7.313, "b": 8.456, "c": 5.621}, "sites": [["Bi", "4g", 0.1488, 0.3295, 0], ["Mn", "4e", 0, 0, 0.2611], ["Mn", "4h", 0.1011, 0.646, 0.5], ["O", "4f", 0, 0.5, 0.2856], ["O", "4g", 0.1565, 0.0522, 0], ["O", "4h", 0.1533, 0.0696, 0.5], ["O", "8i", 0.1059, 0.7962, 0.2565]], "relaxed_in": "LDA", "starting_structure": "a measured one from the Crystallography Open Database"}, "values": {"bulk_modulus_in_GPa": 177, "shear_modulus_in_GPa": 80, "Young's_modulus_in_GPa": 209}, "notes_on_the_results": {"notes": ["Elastic constants in GPa (atoms relaxed under strains of about 1%, x along a and y in the plane of a and b): C₁₁ = 209, C₁₂ = 126, C₁₃ = 122, C₂₂ = 348, C₂₃ = 139, C₃₃ = 308, C₄₄ = 90.8, C₅₅ = 81.6, C₆₆ = 76.9.", "A polycrystal, by Hill's mean: bulk modulus 177 GPa, shear modulus 80.3 GPa, Young's modulus 209 GPa, Poisson's ratio 0.30."]}, "run_times": {"this_calculation": ["Our DFT code, LDA relaxation in a fixed cell for the elastic constants, 7 runs (64 atoms, 150 k-points, spin-polarised): from 10 min (3 steps) to 51 min (8 steps) on 16 vCPUs, summing to 3.9 h."]}}